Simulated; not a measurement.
{"formula": "Na2HPO3", "space_group": "P2_1/c", "property": "large polarons", "method": {"name": "r²SCAN, by Fröhlich's model and Feynman's solution of it, from the band masses, the Born charges and the vibrations at Γ", "program": "dft", "known_error": "In our tests on six simple semiconductors and halides, the electrons' coupling lay within 20% of the value that follows from measurements in five (listed by Devreese, arXiv:cond-mat/0004497) and was half of it in CuCl (whose measured phonon we took from memory), and holes, edges of d or f bands and compounds of Pb, Bi or Po weren't tested."}, "notes": ["Masses are in electron masses, at the polar phonons' energy from each band edge, and α is the Fröhlich coupling. The model leaves out short-range forces, which can trap a carrier whatever its α.", "Here k is in the reciprocal vectors of the cell that is given.", "The remaining notes are on the crystal's structure and ground state.", "The gap in r²SCAN is typically 20 to 30% too narrow, by our tests."], "structure": {"cell": {"a": 4.987, "b": 6.92, "c": 10.723, "beta": 115.47}, "sites": [["Na", "4e", 0.0258, 0.0615, 0.2552], ["Na", "4e", 0.381, 0.1957, 0.6056], ["H", "4e", 0.4246, 0.5692, 0.5864], ["P", "4e", 0.2573, 0.7383, 0.5729], ["O", "4e", 0.0117, 0.1851, 0.9017], ["O", "4e", 0.1694, 0.6902, 0.9252], ["O", "4e", 0.4631, 0.6232, 0.1846]], "relaxed_in": "r²SCAN", "starting_structure": "a calculated one from the Materials Project"}, "values": {"electron_frohlich_coupling": 6.43, "electron_polaron_binding_meV": null, "electron_polaron_mass_m_e": null, "hole_frohlich_coupling": 11.6, "hole_polaron_binding_meV": null, "hole_polaron_mass_m_e": null, "mean_longitudinal_polar_phonon_meV": 49}, "ground_state": {"method": "r²SCAN", "program": "dft", "energy_above_hull_meV_per_atom": 0, "magnetic_order": "none"}, "notes_on_the_results": {"notes": ["ε∞ is 2.34 and ε₀ is 5.45, and 1/ε∞ − 1/ε₀, as a mean over directions, is 0.244. The longitudinal polar modes that screen most lie between 25 and 143 meV. One mean stands for them only roughly.", "Electrons, at Γ: the conductivity mass is 1.8, and α uses ⟨√m⟩² = 2.2. Summed over the polar modes, α is 6.43, and with a mean phonon of 49 meV the length √(ħ/2mω) is 5.9 Å. The polaron is bound by 356 meV, and its mass is 25. With the band's anisotropy, the coupling adds to the polaron's mass, to first order, as α = 8.05 would in a round band. By direction and band, the masses run from about 0.86 to 7.1 or more, so one mass stands for them only roughly. The polaron's binding and mass count as no value, since so strongly coupled a carrier may well trap itself and hop, which a large polaron's model doesn't describe.", "Holes, at the zone-boundary point k = (0.5, 0, 0): the conductivity mass is 11, and α uses ⟨√m⟩² = 7.3. Summed over the polar modes, α is 11.60, and with a mean phonon of 49 meV the length √(ħ/2mω) is 3.3 Å. The polaron is bound by 842 meV, and its mass is 2700. By direction and band, the masses run from about 3.5 to 12 or more, so one mass stands for them only roughly. The polaron's binding and mass count as no value, since so strongly coupled a carrier may well trap itself and hop, which a large polaron's model doesn't describe. Many carriers would lie further from the edge than the band was followed, so the conductivity mass and the polaron's mass are rough.", "Each band within 0.12 eV of an edge is calculated out to 0.4 Å⁻¹ from it, and interpolated smoothly between the calculated directions. The conductivity mass is from the carriers' mean squared speed in those bands, by Boltzmann's weights. Their kT is set to two fifths of the phonons' energy, so that a parabolic band's current would be carried at that energy.", "For the coupling and the range of masses, a band is taken as a parabola in each direction, which understates α and the polaron's mass where it flattens further out. Where it doesn't reach the phonons' energy, the parabola is fitted where it comes nearest to that, and is rough. In the coupling, a split-off band counts by its Boltzmann factor at 300 K, or is left out if it's over 0.04 eV away and flat in some direction. A polaron's mass is the conductivity mass times the factor that Feynman's whole solution gives for the ellipsoid that best fits its band."]}, "run_times": {"this_property": ["r²SCAN DFPT Γ-point phonons, permittivity and Born charges with their ground state (28 atoms, 30 k-points, further k-points of its own for the field's response): 37 s on 16 vCPUs (AMD EPYC).", "r²SCAN single point with band energies, 2 runs (28 atoms, 30 k-points, bands at 105 k-points): 9 to 29 s each on 16 vCPUs.", "Together these used 20 vCPU-minutes."]}}